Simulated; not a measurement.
{"material": "amorphous Si₃₉Ca₃₇B₂₄ oxide", "family": "silicate glasses and oxynitrides", "design": {"base": "B", "second": "Ca", "second_percent": 37, "third": "Si", "third_percent": 39, "fourth": null, "fourth_percent": 0, "nitrogen": 0}, "nominal_atomic_percent": {"B": 9.56, "Ca": 14.74, "O": 60.16, "Si": 15.54}, "method": "One cell of this glass, which learned potentials quenched from the melt and DFT then relaxed. One cell's values scatter about the glass's. Springs kept the hot anions from pairing. So fast a quench leaves more disorder than a real glass has, and the composition may really crystallise or unmix. VASP then calculated the cells in r²SCAN+rVV10 at one k-point, without spin. A cell counts as relaxed if no force is over 0.15 eV/Å. A learned potential proposes how the ions follow a strain or a field, and directions in which it slides are pinned. That can leave one cell's modulus a fifth too high. The moduli are Voigt's averages, an upper bound. Neighbours are counted within 1.32 times the cation's usual distance to its three nearest anions, and their means are over the cations. The mean bond length averages each kind of bond's median. The formation energy is from the elements' crystals and molecules, whose runs had their own cutoff and k-meshes, with no correction. The electrons' responses are plain r²SCAN's. The spectrum is of independent electrons on a finer mesh, with the empty bands raised by HSE06's shift. Tauc's line is fitted where α is 30,000 to 200,000 per cm, and no gap is given where it ends well below the cells' lowest transitions. The index is at 633 nm, from ε∞ in a finite field, with that spectrum's dispersion.", "check_against_measurements": {"summary": "Against measurements on dense films and bulk glasses of oxides and oxynitrides, this method's mean error, and its root-mean-square error in a change, were: density 1% low and 5% (45 cases); Young's modulus 18% low and 21% (29 cases); index 1% high and 3% (34 cases); dielectric constant κ 3% low and 37% (76 cases); Tauc gap 13% low and 23% (31 cases, and 1 with no value). Over amorphous materials of all sorts, they were 1% high and 2% for 50 bond lengths, and 1% high and 13% for 53 coordination numbers. No formation energy or thermal conductivity was compared.", "properties": {"density": {"bar": "met", "least_change_taken_as_resolved": "12%"}, "Young's modulus": {"bar": "missed, with an error in a change of 21% (23% among films), against a bar of 11% and 64% for predicting no change", "least_change_taken_as_resolved": "26%"}, "refractive index": {"bar": "missed, with an error in a change of 4.1% among films, against a bar of 3.5% and 19% for predicting no change", "least_change_taken_as_resolved": "7%"}, "dielectric constant κ": {"bar": "missed, with an error in a change of 37% (45% among films), against a bar of 15% and 90% for predicting no change", "least_change_taken_as_resolved": "57%"}, "Tauc gap": {"bar": "missed, with an error in a change of 23%, against a bar of 9% and 39% for predicting no change", "least_change_taken_as_resolved": "26%"}, "mean bond length": {"bar": "missed, with an error in a change of 2.7% among films, against a bar of 2% and 22% for predicting no change", "least_change_taken_as_resolved": "4%"}, "mean coordination number": {"bar": "missed, with an error in a change of 13% (15% among films), against a bar of 10% and 69% for predicting no change", "least_change_taken_as_resolved": "17%"}}}, "atoms_in_the_cell": {"B": 10, "Ca": 15, "O": 62, "Si": 16}, "density_g_per_cm3": 2.699, "youngs_modulus_gpa": 71.595, "mean_coordination": 4.878, "mean_bond_length_angstrom": 1.998, "formation_energy_ev_per_atom": -3.056, "bulk_modulus_gpa": 54.243, "shear_modulus_gpa": 27.966, "failures": [], "structure_from_the_learned_potential": {"cubic_cell_side_angstrom": 11.061, "positions_angstrom": {"B": [[0.278, 1.956, 5.024], [0.747, 9.829, 4.763], [2.371, 2.316, 5.836], [2.959, 8.985, 4.339], [5.071, 1.842, 1.79], [6.901, 3.138, 5.705], [8.977, 7.789, 6.116], [2.707, 10.771, 6.059], [8.046, 4.099, 0.475], [0.901, 1.17, 2.663]], "Ca": [[10.18, 4.419, 5.908], [0.671, 8.341, 1.739], [8.766, 0.054, 5.454], [6.286, 4.675, 2.994], [5.82, 8.562, 5.207], [8.899, 2.553, 3.071], [0.549, 0.644, 0.072], [5.481, 0.711, 7.639], [8.945, 9.018, 3.107], [6.635, 7.665, 0.771], [7.137, 0.832, 0.287], [4.893, 1.836, 4.551], [10.551, 6.768, 9.189], [0.245, 9.532, 7.845], [7.982, 8.913, 8.441]], "O": [[4.009, 7.756, 7.3], [0.934, 6.767, 11.022], [8.19, 8.712, 5.474], [7.912, 5.376, 1.154], [5.202, 6.541, 2.123], [10.286, 4.531, 1.506], [5.769, 5.121, 9.498], [2.484, 6.083, 5.991], [6.632, 9.217, 2.815], [3.827, 8.035, 3.856], [6.314, 6.188, 4.805], [6.269, 10.94, 4.82], [1.754, 4.445, 1.068], [1.477, 10.56, 9.481], [9.511, 2.26, 8.551], [1.024, 2.35, 6.144], [8.057, 6.772, 9.632], [7.664, 2.987, 1.139], [3.934, 9.388, 9.503], [11.012, 3.133, 10.521], [3.482, 5.347, 3.759], [7.703, 9.546, 10.991], [2.544, 6.906, 1.893], [8.583, 4.074, 10.275], [0.198, 2.213, 1.905], [3.056, 3.436, 5.435], [1.611, 8.947, 4.047], [9.999, 2.071, 5.039], [3.317, 5.503, 8.322], [7.191, 0.917, 9.089], [10.117, 9.764, 1.179], [0.857, 4.679, 4.508], [6.96, 2.877, 4.366], [8.173, 0.283, 3.037], [5.654, 0.642, 2.302], [9.982, 8.944, 9.703], [3.907, 3.392, 9.677], [6.075, 2.428, 6.486], [10.523, 9.89, 4.48], [1.426, 7.497, 8.004], [6.768, 6.446, 7.352], [8.847, 6.421, 5.782], [4.977, 1.762, 0.398], [9.739, 8.056, 7.186], [3.125, 10.45, 7.388], [9.161, 10.87, 7.681], [10.361, 4.685, 8.341], [1.287, 10.481, 5.873], [3.502, 9.957, 5.113], [9.703, 7.089, 2.27], [5.721, 7.652, 9.409], [1.257, 0.04, 2.118], [5.894, 9.496, 7.558], [9.37, 0.355, 10.337], [2.304, 1.916, 0.204], [4.763, 2.866, 2.541], [3.83, 0.898, 9.322], [3.562, 5.78, 10.862], [7.664, 4.212, 6.224], [3.104, 1.15, 5.871], [8.755, 4.804, 3.552], [1.057, 1.486, 3.995]], "Si": [[6.661, 10.778, 3.255], [3.828, 6.678, 2.895], [0.411, 3.57, 0.978], [2.968, 10.597, 8.989], [2.368, 4.895, 4.891], [8.774, 0.858, 8.832], [9.301, 9.78, 10.877], [2.703, 6.738, 7.448], [4.844, 8.607, 8.399], [4.137, 4.967, 9.587], [9.251, 5.557, 2.239], [2.146, 5.955, 0.582], [7.331, 5.79, 5.942], [9.877, 3.603, 9.394], [3.648, 2.047, 10.51], [6.685, 6.35, 8.972]]}}, "structure_relaxed_by_dft": {"cubic_cell_side_angstrom": 10.979, "positions_angstrom": {"B": [[0.332, 1.888, 4.987], [0.738, 9.751, 4.73], [2.397, 2.312, 5.867], [2.972, 8.906, 4.35], [4.916, 1.79, 1.852], [6.91, 3.072, 5.671], [8.94, 7.727, 6.046], [2.668, 10.675, 6.092], [8.035, 4.083, 0.463], [0.973, 1.107, 2.643]], "Ca": [[10.13, 4.362, 5.802], [0.76, 8.426, 1.723], [8.634, 0.074, 5.384], [6.338, 4.583, 2.919], [5.778, 8.493, 5.222], [8.944, 2.485, 2.969], [0.387, 0.611, 0.113], [5.304, 0.81, 7.728], [8.892, 8.861, 3.077], [6.617, 7.561, 0.733], [7.007, 0.854, 0.332], [4.913, 1.749, 4.564], [10.458, 6.726, 9.153], [0.209, 9.477, 7.796], [7.886, 8.836, 8.315]], "O": [[3.966, 7.704, 7.274], [0.946, 6.878, 10.923], [8.125, 8.648, 5.43], [7.998, 5.354, 1.148], [5.217, 6.436, 2.075], [10.364, 4.398, 1.405], [5.701, 5.062, 9.3], [2.408, 6.105, 5.872], [6.583, 9.068, 2.752], [3.86, 7.979, 3.852], [6.282, 6.099, 4.719], [6.253, 10.79, 4.758], [1.839, 4.531, 0.977], [1.362, 10.358, 9.579], [9.39, 2.262, 8.402], [1.039, 2.318, 6.12], [7.998, 6.691, 9.574], [7.554, 3.002, 1.136], [3.905, 9.347, 9.531], [10.955, 3.026, 10.361], [3.48, 5.301, 3.709], [7.559, 9.494, 10.902], [2.6, 6.947, 1.858], [8.539, 4.019, 10.174], [0.23, 2.147, 1.938], [3.079, 3.434, 5.464], [1.629, 8.879, 4.033], [9.969, 1.987, 4.965], [3.227, 5.391, 8.151], [7.034, 1.026, 9.081], [10.003, 9.736, 1.152], [0.883, 4.549, 4.406], [6.985, 2.798, 4.335], [8.078, 0.262, 2.894], [5.514, 0.582, 2.319], [9.821, 8.896, 9.602], [3.805, 3.43, 9.697], [6.1, 2.343, 6.46], [10.439, 9.816, 4.41], [1.397, 7.468, 7.952], [6.77, 6.478, 7.242], [8.832, 6.367, 5.67], [4.732, 1.697, 0.472], [9.68, 7.987, 7.128], [2.979, 10.336, 7.45], [8.95, 10.8, 7.614], [10.326, 4.666, 8.242], [1.252, 10.413, 5.849], [3.494, 9.862, 5.172], [9.827, 6.994, 2.276], [5.697, 7.606, 9.318], [1.355, 10.971, 2.053], [5.787, 9.523, 7.539], [9.215, 0.39, 10.252], [2.066, 2.173, 0.331], [4.673, 2.829, 2.606], [3.515, 0.957, 9.374], [3.554, 5.938, 10.645], [7.639, 4.175, 6.193], [3.13, 1.137, 5.951], [8.848, 4.698, 3.505], [1.144, 1.391, 3.983]], "Si": [[6.595, 10.63, 3.18], [3.859, 6.632, 2.867], [0.657, 3.414, 0.866], [2.834, 10.479, 9.048], [2.37, 4.85, 4.829], [8.602, 0.904, 8.752], [9.152, 9.726, 10.783], [2.644, 6.697, 7.353], [4.777, 8.583, 8.373], [4.071, 4.984, 9.448], [9.394, 5.45, 2.192], [2.165, 6.05, 0.526], [7.317, 5.741, 5.855], [9.827, 3.568, 9.276], [3.442, 2.127, 10.533], [6.645, 6.301, 8.859]]}}, "run_times": ["melt and quench on the learned potential PET-MAD-S 1.6 (with VASP's single points, to correct its pressure), 6 runs (103 to 105 atoms): 4,679 to 8,421 s each on 4 vCPUs (AMD EPYC, Intel Xeon).", "r²SCAN+rVV10 relaxation in VASP, 6 runs (103 to 105 atoms): 500 to 1,407 s each on 16 vCPUs (AMD EPYC).", "r²SCAN response to a field in VASP, 4 runs (103 atoms): 712 to 1,566 s each on 16 vCPUs (AMD EPYC, Intel Xeon).", "r²SCAN+rVV10 force constants in VASP, 4 runs (103 atoms): 471 to 622 s each on 16 vCPUs (AMD EPYC, Intel Xeon).", "r²SCAN+rVV10 elastic constants in VASP, 6 runs (103 to 105 atoms): 685 to 991 s each on 16 vCPUs (AMD EPYC, Intel Xeon).", "HSE06 levels in VASP, 4 runs (103 atoms): 115 to 232 s each on 16 vCPUs (AMD EPYC, Intel Xeon).", "r²SCAN optical spectrum in VASP, 4 runs (103 atoms): 424 to 528 s each on 16 vCPUs (AMD EPYC, Intel Xeon)."]}